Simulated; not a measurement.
{"formula": "Sr2Pd4BiSb3", "space_group": "P-4m2", "property": "orbital make-up of the electronic states", "method": {"name": "r²SCAN, with Löwdin's projections of the states", "program": "our DFT code", "known_error": "In our tests on 61 crystals, our DFT code and VASP agreed within 0.05 eV on a centre and 1 point on a share nine times in ten, but another choice of orbitals often changes a share by 10 to 60% of itself, and typically moves a centre by 0.1 eV, or by 0.3 for an early metal's d and 0.7 for a metal's p."}, "notes": ["Our DFT code projects the states on free atoms' orbitals, made orthogonal by Löwdin's method, and our own script averages over energy, so counts and shares are approximate.", "A shell's centre is the mean energy of the middle 80% of its filled states, over all its element's atoms, and its marks are the means around their 10% and 90% points. Its count includes its share of the bonds, so a formally empty shell has one too.", "Energies are from the Fermi level, and states are counted down to −12 eV, or −17 for Bi 6s, Bi 6p, Sb 5s and Sb 5p. A shell may have gaps between its marks, so its centre is a mean and needn't be a level. Weight in a distant band can pull a mark far out, and the centre too.", "Densities of states are of both spins, and are converged to about 5%, except beside narrow peaks and in dips. Those at the Fermi level are averaged over about 0.1 eV, so beside a steep edge they take in its tail.", "The rest of the states lies in shells that aren't named, such as most elements' outer s, or in no orbital, as between the atoms. Most metals' empty p shells aren't projected on, so their neighbours' counts and shares take in part of that weight.", "The empty d shell of Sr is projected on for the shares, and not for the counts.", "The d shell of Sr is wide enough to take in part of the neighbours' states, so its weight at the Fermi level can be too high.", "These states are calculated without spin–orbit coupling, which would split Bi 6p and Sb 5p."], "values": {"filled_shells": {"Pd 4d": {"electrons_per_atom": 9.4, "centre_eV": -3.2, "lower_mark_eV": -4.6, "upper_mark_eV": -1.6}, "Bi 6s": {"electrons_per_atom": 1.8, "centre_eV": -11.12, "lower_mark_eV": -12.5, "upper_mark_eV": -3.8}, "Bi 6p": {"electrons_per_atom": 3.4, "centre_eV": -3.37, "lower_mark_eV": -6.4, "upper_mark_eV": -0.7}, "Sb 5s": {"electrons_per_atom": 1.7, "centre_eV": -9.7, "lower_mark_eV": -10.6, "upper_mark_eV": -4.3}, "Sb 5p": {"electrons_per_atom": 3.8, "centre_eV": -3.18, "lower_mark_eV": -5.2, "upper_mark_eV": -0.5}}, "states_at_the_fermi_level_per_eV_per_atom": 0.39, "mean_states_per_eV_per_atom_in_ranges_from_the_fermi_level": {"−1.5 to 0 eV": 0.57, "−0.3 to 0 eV": 0.46, "0 to 0.3 eV": 0.41, "0 to 1.5 eV": 0.34}, "shares_at_the_fermi_level_percent": {"Sb 5p": 35, "Pd 4d": 27, "Sr 4d": 16, "Bi 6p": 10, "Sb 5s": 4, "Bi 6s": 1, "the rest": 7}, "states_at_the_fermi_level_per_eV_per_atom_of_its_element": {"Sr 4d": 0.32, "Pd 4d": 0.26, "Bi 6s": 0.026, "Bi 6p": 0.39, "Sb 5s": 0.047, "Sb 5p": 0.46}}, "structure": {"cell": {"a": 4.692, "c": 10.875}, "sites": [["Sr", "2g", 0, 0.5, 0.2363], ["Pd", "1a", 0, 0, 0], ["Pd", "1b", 0.5, 0.5, 0], ["Pd", "2g", 0, 0.5, 0.6351], ["Bi", "1c", 0.5, 0.5, 0.5], ["Sb", "1d", 0, 0, 0.5], ["Sb", "2g", 0, 0.5, 0.8765]], "relaxed_in": "r²SCAN", "starting_structure": "a calculated one from the Alexandria database"}, "ground_state": {"method": "r²SCAN", "program": "our DFT code", "energy_above_hull_meV_per_atom": 0, "magnetic_order": "none"}, "notes_on_the_results": {"notes": ["Within 1.5 eV of the Fermi level the density of states, per eV and atom and averaged over about 0.1 eV, is highest (0.72) at −1.00 eV. Within 1.5 eV of the Fermi level it is lowest (0.20) at the upper end of that range."]}, "run_times": {"this_property": ["Our DFT code, r²SCAN single point with density of states, 2 runs (10 atoms, 256 k-points, 1,176-point k-mesh for the density of states): 37 to 52 s each on 16 vCPUs (AMD EPYC).", "Of these, the runs added for the analysis of the shells (methods run: r²SCAN) used 14 vCPU-minutes.", "Of these, the runs added for the analysis of the Fermi level (methods run: r²SCAN) used 9.9 vCPU-minutes.", "A calculation may also rest on runs that weren't added for it."]}}